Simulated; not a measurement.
{"formula": "PbCrSeO6", "space_group": "C2", "property": "Bader charges", "method": {"name": "r²SCAN, with Bader's analysis of the density", "program": "our DFT code", "known_error": "In our tests on over 100 crystals, our DFT code's and VASP's mean charges of an element differed by 0.01 e in the median, and by about 0.3 e at most, in perchlorates, where our DFT code's match a calculation with all the electrons."}, "notes": ["Sites are numbered by element in the order of the structure's list, and are given only where an element's atoms differ by 0.05 e or more.", "A Bader charge is not an oxidation state: in a salt it's usually smaller, and in an alloy it also counts how the atoms share the space.", "Our own script averages the atoms' charges, and gives any maximum of the density on a bond between two like atoms of a non-metal or metalloid to those atoms.", "The values leave out spin–orbit coupling.", "The remaining notes are on the crystal's structure and ground state.", "r²SCAN can choose the wrong magnetic order, or give one to a crystal that really has none."], "caution": "The crystal's structure or ground state is in some doubt; see the notes after the results.", "structure": {"cell": {"a": 5.035, "b": 8.472, "c": 5.406, "beta": 91.53}, "sites": [["Pb", "2a", 0, 0, 0], ["Cr", "2b", 0, 0.6693, 0.5], ["Se", "2b", 0, 0.3261, 0.5], ["O", "4c", 0.1163, 0.4855, 0.6903], ["O", "4c", 0.1814, 0.1879, 0.6915], ["O", "4c", 0.2065, 0.7992, 0.6948]], "relaxed_in": "r²SCAN", "starting_structure": "a calculated one from the Alexandria database"}, "values": {"mean_charges_e": {"Pb": 1.58, "Cr": 2.05, "Se": 2.85, "O": -1.08}, "charges_of_unlike_sites_e": {"O1": -1.1, "O2": -1.1, "O3": -1.04}, "mean_basin_volumes_Å3": {"Pb": 21.6, "Cr": 6.9, "Se": 6.5, "O": 13.4}}, "ground_state": {"method": "r²SCAN", "program": "our DFT code", "energy_above_hull_meV_per_atom": 111, "magnetic_order": "antiferromagnetic"}, "notes_on_the_results": {"notes": ["The remaining notes are on the crystal's structure and ground state.", "Without a U, the gap in r²SCAN of a compound with moments on an open d shell can be several times too narrow."]}, "run_times": {"this_property": ["Our DFT code, r²SCAN single point with Bader charges (18 atoms, 192 k-points, spin-polarised): 67 s on 16 vCPUs (Intel Xeon)."]}}